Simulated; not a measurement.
{"formula": "Y3In3HfSe8", "space_group": "R-3m", "property": "dielectric response", "method": {"name": "r²SCAN perturbation theory for the field, and r²SCAN+rVV10 finite displacements for the vibrations, at 0 K", "program": "dft"}, "notes": ["In our tests on crystals that have gaps under 1.5 eV and no Pb or Bi, the electronic permittivity was up to 40% off.", "The indices and the reflectance, at normal incidence, hold well below the gap and above the vibrations, and the polarisability is by Clausius and Mossotti's relation. A single permittivity is a mean over directions, and the single index and the reflectance follow from the mean electronic permittivity. The principal indices are listed lowest first, and the birefringence is their spread.", "Tensors have x along a and y in the plane of a and b, and a Born tensor is that of the atom at its site's listed position, with a row for each direction of the field. An element's sites are numbered in the structure's order.", "The listed frequencies are harmonic, at Γ and transverse, with each degenerate set given once. Stability away from Γ wasn't calculated.", "The values leave out spin–orbit coupling."], "caution": "Some of these results are doubtful; see the notes after them.", "values": {"static_permittivity": 25.6, "electronic_permittivity": 8.37, "ionic_permittivity": 17.2, "refractive_index": 2.89, "principal_refractive_indices": [2.805, 2.805, 3.06], "birefringence": 0.255, "reflectance_below_the_gap": 0.236, "electronic_polarisability_Å3_per_formula_unit": 73.2, "static_permittivity_tensor": [[20.9, 0, 0], [0, 20.9, 0], [0, 0, 34.8]], "electronic_permittivity_tensor": [[7.87, 0, 0], [0, 7.87, 0], [0, 0, 9.36]], "born_charges_e": [{"site": "Y", "mean": 3.72, "tensor": [[5.35, 0, 0], [0, 3.59, 0.54], [0, 0.62, 2.23]]}, {"site": "In", "mean": 2.5, "tensor": [[1.4, 0, 0], [0, 2.07, -0.22], [0, -0.03, 4.04]]}, {"site": "Hf", "mean": 4.53, "tensor": [[4.81, 0, 0], [0, 4.81, 0], [0, 0, 3.97]]}, {"site": "Se1", "mean": -3.02, "tensor": [[-2.95, 0, 0], [0, -2.95, 0], [0, 0, -3.16]]}, {"site": "Se2", "mean": -2.86, "tensor": [[-3.01, 0.15, 0.15], [0.15, -2.84, -0.09], [-0.08, 0.05, -2.74]]}], "infrared_active_frequencies_cm-1": [38, 47, 50, 51, 66, 76, 81, 81, 119, 124, 127, 150, 159, 169, 190, 199, 210], "permittivity_that_each_adds": [0.15, 1.47, 0.35, 0.29, 6.96, 0.08, 0.25, 0.65, 0.01, 0.53, 3.38, 0.02, 2.35, 0.03, 0.19, 0.07, 0.43], "other_optical_frequencies_cm-1": [36, 87, 132, 133, 135, 143, 143, 151, 167, 169, 180], "highest_polar_longitudinal_frequency_cm-1": 230}, "structure": {"cell": {"a": 8.061, "c": 23.005}, "sites": [["Y", "9d", 0.5, 0, 0.5], ["In", "9e", 0.5, 0, 0], ["Hf", "3b", 0, 0, 0.5], ["Se", "6c", 0, 0, 0.2371], ["Se", "18h", 0.1578, 0.8422, 0.5682]], "relaxed_in": "r²SCAN+rVV10", "starting_structure": "a calculated one from the Alexandria database"}, "ground_state": {"method": "r²SCAN+rVV10", "program": "dft", "energy_above_hull_meV_per_atom": 38, "magnetic_order": "none"}, "notes_on_the_results": {"notes": ["The least direct gap is only 0.32 eV in r²SCAN+rVV10, whose gaps are usually too narrow, so the electronic permittivity and the figures that grow with it may be too large. In our tests r²SCAN's ε∞ was 7% above measurement in GaAs, but 29% in Cu₂O, whose band edge has d states.", "Of the 17.2 that the ions add to the mean permittivity, 6.96 comes from the vibration at 66 cm⁻¹ (kinetic energy 74% In and 24% Se), 3.38 from that at 127 cm⁻¹ (64% Se, 23% Y and 13% Hf) and 2.35 from that at 159 cm⁻¹ (52% Y and 48% Se). The lowest vibration that adds 0.1 or more is at 38 cm⁻¹ (99% In), and adds 0.15. The polar vibrations' mean frequency, weighted by what each adds and taken over inverse squares, is 74 cm⁻¹.", "The lowest optical vibration's kinetic energy is 96% In, and the highest one's 69% Y and 22% Se.", "The structure's symmetry forbids piezoelectricity.", "The remaining notes are on the crystal's structure and ground state.", "In r²SCAN+rVV10, a gap as narrow as this crystal's is often half the real one, or less."], "on_the_method": {"known_error": "In our tests against measurements, in r²SCAN, electronic permittivities over 5, in transition metals' compounds, were typically 16% too high (12 crystals), and static ones from 20 to 40 were 16% off (20, mostly measured at room temperature)."}}, "run_times": {"this_property": ["r²SCAN+rVV10 finite-difference Γ-point phonons with their ground state (15 atoms, 108 k-points): 4.3 min on 16 vCPUs (Intel Xeon).", "r²SCAN DFPT permittivity and Born charges with their ground state (15 atoms, 108 k-points, further k-points of its own for the field's response): 92 s on 16 vCPUs (AMD EPYC).", "Together these used 93 vCPU-minutes."]}}